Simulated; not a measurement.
{"material": "amorphous SiO₂/largely crystalline HfO₂ with an oxide layer of 75% Ti and 25% Tc", "family": "dipole layers between amorphous silica and largely crystalline hafnia", "design": {"dopant": "Tc", "codopant": "Ti", "share": 75}, "added_cations_1e14_per_cm2": {"Tc": 1.81, "Ti": 5.44}, "method": "Learned potentials made this structure. NEP89 quenched the two films, and PET-MAD relaxed them, and then, with every mass set to 25 u, melted the middle of the stack at 5000 K, held it at 3200 K for 4.5 ps, cooled it to 1400 K in 9 ps and then to 100 K, and relaxed it. r²SCAN at 500 eV (PAW, Γ point, dipole correction) then relaxed it for up to 12 steps, towards 0.12 eV/Å. Atoms tagged 0 stayed where the potentials put them, and those tagged 2 moved as one body. The undoped stacks' and crystalline oxides' values were calculated beforehand in the DFT code, with the same PAW files. A threshold shift is the vacuum step of a blank, which is the same stack with a layer of HfO₂, less this stack's. In trials with Tc alone, no chain of bonds joined the silica to the hafnia in 8 of 11 cells. The shift of such a cell is that of two separate faces with the oxide between them, and not of a bonded gate stack.", "check_against_measurements": "This method missed its check: for six elements, differences between mean shifts were 0.32 V off, where 0.25 was allowed and predicting no change gives 0.44. That supports a large change's direction, and not its size. The other quantities are unchecked. No measured shift was compared for Tc. Measured with Ti alone, in other stacks: about +0.25 V for 1 nm of its oxide (Maeng et al., Applied Physics Letters 96, 082905, 2010).", "limits": "There is no silicon channel, gate metal or fixed charge, and the layer was put at the interface by hand. The potentials have no explicit long-range electrostatics. PET-MAD's energies favour large dipoles more than r²SCAN's do, so it probably exaggerates differences between layers. The slab's free faces can set its gap. The melt's height is fixed by an assumed volume for each oxide, which the added thickness mostly repeats.", "note": "This is one small glass. Its step scatters from glass to glass by 0.6 to 1.2 V, depending on the layer, so only the mean of many is a prediction. A state's shares are as the DFT code divides it among the atoms, and another division would give other shares.", "zero_of_the_shifts": "The blank only adds HfO₂ to HfO₂, which should shift nothing, yet its vacuum step lies 0.26 ± 0.05 V from that of the stack with no layer, for an unknown cause. So the zero of these shifts is unsure by about that much, and those from the blank were mostly more negative than the measured ones.", "threshold_shift_of_all_cells_V": {"mean": -0.349, "standard_error": 0.079, "cells": 114, "mean_from_the_stack_with_no_layer": -0.101}, "r2SCAN": {"vacuum_step_hafnia_less_silica_eV": -2.219, "slab_gap_eV": 1.163, "highest_filled_state_shares": {"O": 0.95, "Si": 0.03, "Hf": 0.0, "Ti": 0.01, "Tc": 0.0}, "lowest_empty_state_shares": {"O": 0.49, "Si": 0.01, "Hf": 0.01, "Ti": 0.02, "Tc": 0.47}, "threshold_shift_V": 1.117, "largest_force_left_eV_per_angstrom": 0.679, "dopants": {"Tc": {"effective_coordination_number": 3.93, "oxygen_bond_angstrom": 1.711, "share_of_its_oxygens_on_Si": 0.12, "share_of_its_oxygens_on_Hf": 0.25}, "Ti": {"effective_coordination_number": 4.26, "oxygen_bond_angstrom": 1.86, "share_of_its_oxygens_on_Si": 0.18, "share_of_its_oxygens_on_Hf": 0.55}}, "Si_O_Si_bridges": 45, "oxygens_on_one_Si": 7, "O_O_bonds": 0}, "structure_from_the_learned_potentials": {"cell_angstrom": [10.5, 10.5, 30.0], "elements": "O Si O Si O O Si Si O Si O Si O O O O Si O O O O Si Si O O O Si O O O O O Si O O O O Si O O O O Si O O Si Si Si O O O Si O O Si O O O O O O Si Si O O O O O Si Si Si Si O O O O O Hf O Hf O Hf O O O O Hf O O O Hf O O O Hf Hf O O O O O Hf O O O Hf O O O O O Hf Hf Hf Hf Hf Hf O O Hf O O O O Hf Hf O Hf O O Hf O Hf O O O O Hf Hf Hf O O O O O O O O Ti O O O O O Ti Ti Ti Ti O O O O O Ti O O Tc O O O Tc", "tags": "110001111000001110101000011001101010100010010100000011001001111111111100121211121111221212211211111221221222122112122122212212122222111122121211111111111111111111111111111", "positions_angstrom": [[0.838, 1.363, 12.059], [6.635, 2.218, 11.35], [5.775, 4.204, 5.686], [0.482, 7.724, 6.329], [7.397, 4.171, 7.696], [2.884, 3.823, 10.148], [5.438, 10.245, 11.017], [6.219, 7.765, 12.577], [5.293, 1.331, 11.314], [7.151, 4.893, 6.249], [1.87, 5.605, 8.564], [2.647, 4.184, 8.575], [4.549, 8.046, 6.587], [10.038, 4.964, 7.56], [7.039, 2.543, 9.802], [6.98, 5.216, 10.342], [6.522, 6.649, 9.845], [0.224, 9.252, 5.785], [7.841, 7.587, 9.625], [6.677, 8.81, 7.7], [3.992, 9.898, 10.43], [1.114, 0.074, 6.237], [10.056, 5.0, 5.929], [2.691, 8.866, 8.49], [0.391, 0.531, 7.605], [0.942, 4.34, 11.858], [2.547, 4.138, 11.714], [0.072, 7.45, 7.904], [1.223, 1.496, 5.456], [10.21, 5.841, 10.072], [7.144, 8.318, 18.815], [8.544, 4.627, 5.425], [2.689, 8.998, 10.136], [0.797, 4.043, 5.449], [2.934, 2.799, 12.592], [3.434, 2.932, 5.74], [6.668, 10.079, 9.937], [5.918, 7.465, 7.218], [4.088, 4.281, 7.839], [10.306, 6.548, 5.447], [6.464, 7.515, 16.167], [8.363, 1.619, 7.79], [0.286, 5.98, 8.585], [8.851, 4.423, 11.943], [2.669, 10.062, 6.29], [7.289, 4.886, 11.901], [9.507, 0.617, 8.413], [7.537, 9.067, 9.045], [5.611, 6.534, 8.51], [2.092, 7.518, 6.277], [8.942, 9.605, 8.517], [4.738, 3.371, 6.643], [9.551, 9.937, 12.095], [1.298, 9.73, 10.562], [7.131, 2.637, 8.18], [1.788, 3.089, 7.702], [10.128, 6.545, 12.619], [5.706, 2.26, 7.413], [6.842, 6.506, 6.281], [6.57, 4.497, 16.059], [5.965, 9.485, 12.34], [0.119, 0.205, 11.158], [3.31, 7.097, 12.583], [5.755, 7.439, 11.001], [3.24, 5.457, 12.35], [2.889, 7.682, 11.083], [4.765, 7.419, 13.268], [9.909, 1.026, 9.936], [1.965, 1.621, 13.157], [10.174, 5.293, 11.6], [1.808, 2.898, 6.065], [3.081, 8.616, 6.925], [9.906, 2.984, 16.522], [1.936, 9.012, 24.571], [5.559, 5.398, 20.779], [5.436, 9.009, 24.567], [9.958, 0.746, 18.582], [0.263, 7.074, 20.391], [0.564, 5.115, 15.08], [3.687, 2.612, 24.133], [8.928, 2.728, 20.76], [5.456, 9.502, 19.167], [5.47, 10.008, 17.197], [0.195, 5.666, 18.919], [3.689, 4.082, 22.742], [7.188, 4.08, 22.752], [5.113, 3.901, 19.446], [1.945, 6.568, 24.516], [3.739, 5.385, 18.905], [0.186, 4.084, 22.755], [7.186, 2.607, 24.138], [2.289, 7.727, 13.665], [5.278, 0.138, 20.912], [8.936, 6.568, 24.523], [3.823, 6.859, 20.39], [0.026, 1.448, 20.379], [3.552, 0.16, 19.015], [7.773, 5.788, 18.482], [3.174, 2.924, 19.711], [1.94, 3.76, 24.563], [7.19, 1.355, 22.552], [1.624, 9.156, 14.874], [3.694, 6.61, 22.557], [0.179, 1.358, 22.557], [8.872, 5.449, 20.899], [5.439, 5.199, 23.04], [0.184, 9.33, 22.758], [7.189, 6.608, 22.561], [8.937, 7.987, 20.589], [3.685, 9.33, 22.751], [8.934, 3.759, 24.571], [9.033, 4.248, 19.368], [1.904, 4.454, 19.142], [3.688, 7.861, 24.144], [2.232, 9.118, 18.505], [0.186, 7.863, 24.151], [8.936, 5.2, 23.047], [1.879, 0.597, 20.875], [5.438, 1.316, 24.503], [7.186, 7.86, 24.147], [3.685, 1.355, 22.552], [8.975, 0.152, 20.91], [7.188, 9.327, 22.753], [5.438, 6.566, 24.517], [8.84, 9.536, 19.081], [0.185, 2.612, 24.141], [7.116, 3.369, 19.163], [5.437, 10.444, 23.034], [0.188, 6.61, 22.566], [8.934, 9.011, 24.575], [1.935, 10.447, 23.04], [5.434, 3.758, 24.564], [7.245, 6.897, 20.334], [5.382, 2.242, 14.896], [7.13, 0.349, 19.107], [0.376, 3.16, 19.332], [1.934, 1.32, 24.508], [8.935, 10.447, 23.041], [7.175, 1.702, 20.504], [1.939, 5.2, 23.041], [8.568, 9.704, 16.957], [8.932, 1.317, 24.514], [9.185, 0.742, 14.618], [5.522, 7.946, 20.707], [7.693, 1.357, 12.24], [7.03, 6.169, 12.844], [7.489, 1.868, 16.624], [2.427, 0.268, 13.858], [9.635, 0.682, 16.38], [7.728, 8.337, 13.319], [6.834, 10.253, 14.738], [3.956, 8.094, 18.752], [2.279, 8.601, 16.648], [1.283, 2.5, 14.482], [6.794, 9.383, 16.24], [9.155, 7.294, 13.939], [3.658, 1.262, 20.523], [8.126, 10.456, 13.285], [5.314, 2.531, 20.816], [2.016, 3.862, 17.01], [10.244, 8.485, 14.638], [8.761, 6.255, 15.488], [0.768, 0.188, 16.216], [7.419, 6.136, 16.618], [0.233, 8.628, 18.926], [2.094, 7.979, 20.396], [0.832, 3.622, 15.754], [4.954, 2.807, 17.585], [1.952, 5.454, 20.893], [6.386, 3.582, 12.203], [6.115, 2.799, 16.275]]}, "structure_after_r2SCAN": {"cell_angstrom": [10.5, 10.5, 30.0], "elements": "O Si O Si O O Si Si O Si O Si O O O O Si O O O O Si Si O O O Si O O O O O Si O O O O Si O O O O Si O O Si Si Si O O O Si O O Si O O O O O O Si Si O O O O O Si Si Si Si O O O O O Hf O Hf O Hf O O O O Hf O O O Hf O O O Hf Hf O O O O O Hf O O O Hf O O O O O Hf Hf Hf Hf Hf Hf O O Hf O O O O Hf Hf O Hf O O Hf O Hf O O O O Hf Hf Hf O O O O O O O O Ti O O O O O Ti Ti Ti Ti O O O O O Ti O O Tc O O O Tc", "tags": "110001111000001110101000011001101010100010010100000011001001111111111100121211121111221212211211111221221222122112122122212212122222111122121211111111111111111111111111111", "positions_angstrom": [[0.825, 1.419, 11.982], [6.638, 2.26, 11.33], [5.775, 4.204, 5.686], [0.482, 7.724, 6.329], [7.397, 4.171, 7.696], [2.85, 3.788, 10.14], [5.381, 10.305, 10.968], [6.114, 7.845, 12.529], [5.293, 1.388, 11.299], [7.151, 4.893, 6.249], [1.87, 5.605, 8.564], [2.647, 4.184, 8.575], [4.549, 8.046, 6.587], [10.038, 4.964, 7.56], [7.04, 2.587, 9.798], [6.976, 5.229, 10.37], [6.518, 6.649, 9.839], [0.224, 9.252, 5.785], [7.832, 7.592, 9.642], [6.677, 8.81, 7.7], [3.941, 10.015, 10.343], [1.114, 0.074, 6.237], [10.056, 5.0, 5.929], [2.691, 8.866, 8.49], [0.391, 0.531, 7.605], [0.932, 4.398, 11.893], [2.522, 4.136, 11.687], [0.072, 7.45, 7.904], [1.223, 1.496, 5.456], [10.181, 5.815, 10.052], [6.624, 8.677, 18.464], [8.544, 4.627, 5.425], [2.684, 9.043, 10.103], [0.797, 4.043, 5.449], [2.912, 2.808, 12.586], [3.434, 2.932, 5.74], [6.664, 10.069, 9.962], [5.918, 7.465, 7.218], [4.088, 4.281, 7.839], [10.306, 6.548, 5.447], [6.18, 7.821, 15.763], [8.363, 1.619, 7.79], [0.286, 5.98, 8.585], [8.848, 4.439, 11.973], [2.669, 10.062, 6.29], [7.291, 4.914, 11.923], [9.507, 0.617, 8.413], [7.537, 9.067, 9.045], [5.611, 6.534, 8.51], [2.092, 7.518, 6.277], [8.942, 9.605, 8.517], [4.738, 3.371, 6.643], [9.592, 9.938, 12.057], [1.289, 9.749, 10.539], [7.131, 2.637, 8.18], [1.788, 3.089, 7.702], [10.03, 6.644, 12.509], [5.706, 2.26, 7.413], [6.842, 6.506, 6.281], [6.067, 4.791, 15.623], [5.708, 9.497, 12.31], [0.125, 0.232, 11.107], [3.275, 7.084, 12.518], [5.715, 7.422, 10.98], [3.253, 5.453, 12.273], [2.908, 7.732, 11.048], [4.705, 7.383, 13.254], [9.891, 1.059, 9.921], [1.942, 1.609, 13.094], [10.152, 5.323, 11.582], [1.808, 2.898, 6.065], [3.081, 8.616, 6.925], [9.644, 2.95, 16.206], [1.386, 9.409, 24.216], [5.025, 5.776, 20.418], [4.886, 9.407, 24.212], [9.508, 1.068, 18.278], [-0.268, 7.434, 20.044], [0.025, 4.992, 14.55], [3.137, 3.01, 23.778], [8.38, 3.095, 20.41], [4.914, 9.875, 18.793], [5.042, 10.309, 16.793], [-0.363, 6.024, 18.578], [3.139, 4.479, 22.387], [6.638, 4.478, 22.396], [4.572, 4.281, 19.073], [1.395, 6.966, 24.16], [3.196, 5.771, 18.559], [-0.364, 4.482, 22.399], [6.636, 3.005, 23.782], [2.182, 7.659, 13.571], [4.753, 0.527, 20.545], [8.386, 6.965, 24.167], [3.293, 7.266, 20.02], [-0.49, 1.842, 20.063], [3.027, 0.523, 18.646], [7.21, 6.123, 18.15], [2.621, 3.313, 19.347], [1.39, 4.158, 24.208], [6.64, 1.753, 22.196], [1.416, 9.066, 14.69], [3.144, 7.008, 22.201], [-0.371, 1.756, 22.201], [8.315, 5.819, 20.56], [4.889, 5.597, 22.684], [-0.366, 9.728, 22.402], [6.639, 7.006, 22.205], [8.389, 8.344, 20.285], [3.135, 9.727, 22.395], [8.384, 4.157, 24.216], [8.491, 4.608, 19.054], [1.366, 4.849, 18.804], [3.138, 8.259, 23.788], [1.645, 9.431, 18.039], [-0.364, 8.261, 23.795], [8.386, 5.598, 22.691], [1.346, 0.986, 20.533], [4.888, 1.714, 24.148], [6.636, 8.258, 23.792], [3.135, 1.753, 22.196], [8.451, 0.546, 20.573], [6.638, 9.725, 22.397], [4.888, 6.963, 24.161], [8.307, 9.863, 18.828], [-0.365, 3.01, 23.786], [6.576, 3.726, 18.805], [4.887, 10.841, 22.678], [-0.362, 7.008, 22.21], [8.384, 9.409, 24.22], [1.385, 10.845, 22.684], [4.884, 4.156, 24.208], [6.689, 7.262, 19.997], [4.867, 2.447, 14.586], [6.632, 0.709, 18.749], [-0.154, 3.531, 18.993], [1.384, 1.718, 24.152], [8.385, 10.845, 22.685], [6.621, 2.071, 20.138], [1.389, 5.598, 22.686], [8.256, 9.944, 16.712], [8.382, 1.715, 24.159], [9.288, 0.802, 14.512], [4.998, 8.342, 20.371], [7.745, 1.384, 12.138], [7.058, 6.226, 12.857], [6.972, 2.205, 16.296], [2.308, 0.239, 13.82], [9.555, 0.727, 16.293], [7.618, 8.467, 13.171], [6.745, 10.537, 14.5], [3.46, 8.488, 18.414], [1.841, 8.342, 16.441], [1.251, 2.48, 14.441], [6.466, 9.671, 15.982], [8.944, 7.293, 13.796], [3.12, 1.63, 20.137], [8.185, 10.519, 13.208], [4.757, 2.904, 20.425], [1.574, 4.26, 16.696], [10.018, 8.517, 14.514], [8.501, 6.348, 15.405], [0.728, 0.103, 16.412], [6.982, 6.37, 16.286], [-0.327, 8.941, 18.591], [1.557, 8.358, 20.011], [0.511, 3.682, 15.459], [4.426, 3.167, 17.222], [1.389, 5.843, 20.546], [6.405, 3.599, 12.235], [5.603, 3.104, 15.919]]}, "run_times": ["melt and quench of 2 cells with the learned potential PET-MAD, 64 runs (171 atoms): 2,274 to 5,690 s each on 4 vCPUs (AMD EPYC, Intel Xeon).", "r²SCAN relaxation, 128 runs (171 atoms): 137 to 883 s each on 16 vCPUs (AMD EPYC, Intel Xeon).", "HSE06 single point, 3 runs (171 atoms): 1,009 to 1,162 s each on 16 vCPUs (AMD EPYC)."]}